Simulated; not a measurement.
{"formula": "AgCuAl2S4", "space_group": "I-42m", "property": "point defect", "of": {"defect": "Cu on Ag's site"}, "method": {"name": "HSE06 supercell at one k-point, with the atoms held where r²SCAN left them after a search in PBEsol, and corrected for its size", "program": "VASP 6.6.1, with our DFT code for the band gap and the permittivities, and pydefect 0.10.1 for the correction"}, "notes": ["Charges from +2 to −2 were calculated, in a supercell of 48 atoms whose images lie 10.1 Å apart. There, at one mean-value k-point, away from Γ, VASP relaxed 16 defect structures with PBEsol, and then, with r²SCAN, the best at each charge that the defect held. A relaxation stops, often at its first step in the second functional, once it is predicted to gain under 4 meV more in the first or 8 meV in the second, and that gain is counted. One that runs out of steps may have up to 50 meV left. The size correction (after Kumagai and Oba) uses a static permittivity of 7.4 to 7.9 by axis.", "VASP then ran HSE06 on one of the defect's structures and on the perfect cell, with the atoms held. Those are the states that were stable in r²SCAN or might become so, with any other spin that lay lowest in PBEsol but that neither of the two could hold, and the hybrid hasn't tested any other charge. The valence-band top is the perfect cell's highest level, moved by r²SCAN's step from its k-point to the true top, and the gap of 2.6 eV is HSE06's by our DFT code.", "Where Cu has a partly filled d or f shell, its levels are less sure, since its structures and spins come from semilocal functionals, and a hybrid too can misplace such a shell.", "An electron that might trap itself beside it wasn't sought. Only the nearest neighbours are listed, so longer bonds may be left out.", "The remaining notes are on the crystal's structure and ground state.", "r²SCAN puts Cu's and Ag's filled d levels too high, so such a compound's gap is typically 0.6 to 1.1 eV too narrow, and can close."], "caution": "Some of these results are doubtful; see the notes after them.", "values": {"host_band_gap_eV": 2.58, "stable_charges": [0], "transition_levels": []}, "structure": {"cell": {"a": 5.307, "c": 11.192}, "sites": [["Ag", "2a", 0, 0, 0], ["Cu", "2b", 0, 0, 0.5], ["Al", "4d", 0, 0.5, 0.25], ["S", "8i", 0.2329, 0.2329, 0.3651]], "relaxed_in": "r²SCAN", "starting_structure": "a calculated one from the Alexandria database"}, "ground_state": {"method": "r²SCAN", "program": "our DFT code", "energy_above_hull_meV_per_atom": 39, "magnetic_order": "none"}, "notes_on_the_results": {"notes": ["The defect is neutral at every Fermi level, with no level found in the gap. No positive state was found to be stable in the gap. No negative state was found to be stable in the gap.", "Counting from the valence-band top, the study from r²SCAN's energies, in the same gap, has no level in the gap.", "At a charge of 0, it has 4 S at 2.34 Å, where Ag had 4 S at 2.51 Å.", "HSE06 often makes so wide a gap too narrow, by a few tenths of an eV or, in the widest, by over 2 eV, so levels may lie further from one edge or both than is given, and one just inside the true gap may be missed."], "on_the_method": {"known_error": "This sort of defect wasn't checked systematically, but donors' levels deeper than 0.1 eV were 0.3 eV from measured ones on average, and anion vacancies' 0.5 eV."}}, "run_times": {"this_property": ["Our DFT code, r²SCAN single point (8 atoms, 75 k-points): 5 s on 4 vCPUs (Intel Xeon 6975P-C).", "Our DFT code, HSE06 single point with band energies (8 atoms, 75 k-points, bands at 2 k-points): 33 s on 16 vCPUs (AMD EPYC).", "Our DFT code, r²SCAN single point with band energies (8 atoms, 147 k-points, bands at 4 k-points): 4 s on 4 vCPUs (Intel Xeon 6975P-C).", "Our DFT code, r²SCAN DFPT Γ-point phonons, permittivity and Born charges with their ground state (8 atoms, 5×5×5 k-mesh, further k-points of its own for the field's response): 32 s on 16 vCPUs (AMD EPYC).", "pydefect, finite-size charge corrections, 14 runs: 2 to 3 s each on 4 vCPUs (AMD EPYC), summing to 35 s.", "Its runs, timed or not, include those on the perfect crystal, and the semilocal search for the defect's structures."]}}